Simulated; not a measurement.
{"series": "Core levels after a step on bare TiN(100): first HfL₄ dissociates at its bond to L; and in this step the fragment gives L to the face", "what_changes": "the ligand L", "about": "These values are gathered from the members' own records, and the series may have further members that aren't given here. A pair of members is compared in the methods that have both. The methods disagree on it if two put it in opposite orders, each by more than any stated margin, and it's otherwise too close to tell if one is within that margin. Signs are counted likewise. A percentage is null where the mean size is within the margin. Agreement between methods doesn't show that they're right.", "quantities": [{"quantity": "Hf 4f7/2 binding energy from the Fermi level, in eV", "methods_and_checks": ["Plane-wave PAW DFT in VASP 6.6.1, as the difference of total energies with and without a core hole, corrected on a surface for the hole's periodic images. Each functional takes the same structure, which r²SCAN+rVV10 in our DFT code relaxed, mostly from a learned potential's proposal. Each element's binding energies are tied to one measured line, so the functionals' agreement on their size shows little, and it's their changes between members that test them. The runs have a frozen core, and on our test molecules r²SCAN's 2p shifts of Al, Si, P and S were on average 6 to 7% larger than all-electron PySCF's, by up to 0.6 eV, and some metals' were off by as large a share or more. A small shift whose initial- and final-state parts nearly cancel can be off by a larger one. A member with unlike atoms of an element gives the sort that its note names. Unless the quantity names an element, that atom can be of another element from one member to the next, as the one that binds comes first. Outside metals each face has its own zero, its vacuum level, so a change of binding energy between faces includes that of their potentials, and spectra wouldn't show it as it stands. Members can differ in their site and coverage, and their own records have the known errors."], "members": [{"member": "Cl", "note": "4f7/2 of Hf in Cl2Hf, bonded to 2 Cl, and to N of the surface; its sort is unchecked against measurements", "r²SCAN": 15.14, "RPBE": 15.07, "PBEsol": 15.04}, {"member": "NMe₂", "note": "4f7/2 of Hf in C4H12HfN2, bonded to 2 N, and to N of the surface; its own record has a doubt; its sort is unchecked against measurements", "r²SCAN": 14.79, "RPBE": 14.74, "PBEsol": 14.69}], "agreement": {"margin": 0.1, "all methods": {"on_each_member's_sign": {"agree": 2, "disagree": 0}, "on_each_pair's_order": {"agree": 1, "disagree": 0}}, "RPBE against r²SCAN": {"on_each_member's_sign": {"agree": 2, "disagree": 0}, "on_each_pair's_order": {"agree": 1, "disagree": 0}, "mean_difference": -0.06, "mean_absolute_difference_as_percent_of_the_mean_size": 0.4, "mean_absolute_difference_in_changes_between_members_as_percent_of_their_mean_size": 5.7}, "PBEsol against r²SCAN": {"on_each_member's_sign": {"agree": 2, "disagree": 0}, "on_each_pair's_order": {"agree": 1, "disagree": 0}, "mean_difference": -0.1, "mean_absolute_difference_as_percent_of_the_mean_size": 0.7, "mean_absolute_difference_in_changes_between_members_as_percent_of_their_mean_size": 0.0}}}, {"quantity": "shift from the substrate's own line, of a surface atom that the species has changed, in eV", "methods_and_checks": ["Plane-wave PAW DFT in VASP 6.6.1, as the difference of total energies with and without a core hole, corrected on a surface for the hole's periodic images. Each functional takes the same structure, which r²SCAN+rVV10 in our DFT code relaxed, mostly from a learned potential's proposal. Each element's binding energies are tied to one measured line, so the functionals' agreement on their size shows little, and it's their changes between members that test them. The runs have a frozen core, and on our test molecules r²SCAN's 2p shifts of Al, Si, P and S were on average 6 to 7% larger than all-electron PySCF's, by up to 0.6 eV, and some metals' were off by as large a share or more. A small shift whose initial- and final-state parts nearly cancel can be off by a larger one. A member with unlike atoms of an element gives the sort that its note names. Unless the quantity names an element, that atom can be of another element from one member to the next, as the one that binds comes first. Outside metals each face has its own zero, its vacuum level, so a change of binding energy between faces includes that of their potentials, and spectra wouldn't show it as it stands. Members can differ in their site and coverage, and their own records have the known errors."], "members": [{"member": "Cl", "note": "2p3/2 of surface Ti bonded to 5 N, and to Cl of the species; the mean of 2 at 0.06 and 2 at 0.58 in r²SCAN; its sort is unchecked against measurements", "r²SCAN": 0.32, "RPBE": 0.26, "PBEsol": 0.25}, {"member": "NMe₂", "note": "2p3/2 of surface Ti bonded to 5 N, and to N of the species; its own record has a doubt; its sort is unchecked against measurements", "r²SCAN": 0.13, "RPBE": 0.08, "PBEsol": 0.09}], "agreement": {"margin": 0.1, "all methods": {"on_each_member's_sign": {"agree": 1, "disagree": 0, "too_close_to_tell": 1}, "on_each_pair's_order": {"agree": 1, "disagree": 0}}, "RPBE against r²SCAN": {"on_each_member's_sign": {"agree": 1, "disagree": 0, "too_close_to_tell": 1}, "on_each_pair's_order": {"agree": 1, "disagree": 0}, "mean_difference": -0.055, "mean_absolute_difference_as_percent_of_the_mean_size": 24.4, "mean_absolute_difference_in_changes_between_members_as_percent_of_their_mean_size": 5.3}, "PBEsol against r²SCAN": {"on_each_member's_sign": {"agree": 1, "disagree": 0, "too_close_to_tell": 1}, "on_each_pair's_order": {"agree": 1, "disagree": 0}, "mean_difference": -0.055, "mean_absolute_difference_as_percent_of_the_mean_size": 24.4, "mean_absolute_difference_in_changes_between_members_as_percent_of_their_mean_size": 15.8}}}]}